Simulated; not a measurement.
{"molecule": "Ir(C5Me5)(C2H4)", "what": "The cross section and rate for the ionisation of (ethylene)(pentamethylcyclopentadienyl)iridium by electrons, with its polarisability, in the gas", "formula": "C12H19Ir", "ligands": {"C5Me5": "pentamethylcyclopentadienyl", "C2H4": "ethylene"}, "about": "Each species is calculated as one molecule in vacuum, in its lowest form found. Molecules are chosen to fill series, and some have never been made.", "series": ["The ions of Ir(C2H4)X, in the gas", "The ions of Ir(C5Me5)L (L neutral), in the gas", "The ions of Ir(C5Me5)(C2H4)ₙ, in the gas"], "method": {"structure": "The lowest form found of the neutral, a singlet, from starts that the learned potential OrbMol-v2 proposed. It was relaxed in ωB97X-D3(BJ), in PySCF.", "cross_section": "The binary-encounter-Bethe (BEB) model of Kim and Rudd (Phys. Rev. A 50, 3954), a formula with no fitted constant, on the binding and kinetic energies of Hartree–Fock orbitals from PySCF 2.15.1. Those are in def2-TZVP. The level with the largest share (87%) of the orbital that ωB97X-D3(BJ)'s ion lacks is moved to ωB97M-V's vertical ionisation energy, as is any that lies above that, and the others keep Hartree–Fock's energies, which are often too deep. The rates depend strongly on those levels, so they're rougher than the peak. It's the total over all the ions that a collision gives, but leaves out excitation followed by autoionisation. Orbitals of like energies are listed together. Atoms beyond Ne have that basis uncontracted, and SBKJC core potentials, after Huo and Kim (Chem. Phys. Lett. 319, 576). Ionisation from those cores is left out.", "on_G₀W₀'s_levels": "The same sum, on ωB97X-D3(BJ)'s orbitals in that basis, with their binding energies from PySCF's G₀W₀ (density-fitted, by analytic continuation), and with no level moved. Each estimates a band of the photoelectron spectrum, without spin–orbit coupling, though beyond about 20 eV a real band often breaks up into satellites. Levels that DFT puts deeper than 40 eV only keep DFT's energies, and are marked so. A level's make-up is Löwdin's, in the free atoms' orbitals.", "dipole_and_polarisability": "ωB97M-V without its VV10 term, in PySCF, with all electrons in x2c-TZVPPall and diffuse functions. The polarisability is the electronic part alone, from the dipole in small static fields."}, "checks_against_measurements": ["On 1 measured peak cross section of a transition metal's compound, BEB on Hartree–Fock's levels is off by 0.30 Å² (2.0%), but that is too few to judge. BEB on G₀W₀'s levels is off by 9.7%.", "The rates, and the cross sections away from the peak, aren't checked.", "On 23 measured first photoelectron bands of transition metals' compounds (mostly closed shells), G₀W₀ is off by a mean of 0.25 eV (2.6%) and at most 0.7 eV, which passes the limit of 5% that was set beforehand. Their deeper levels aren't checked.", "On 16 measured polarisabilities (of hydrides, halides, three metallocenes and OsO4), ωB97M-V is off by a mean of 0.31 Å³ (3.6%), which passes the limit of 6% that was set beforehand, as do its trends. It had no case like this one, so this counts as unchecked."], "vertical_ionisation_energy_eV": {"ωB97M-V": 6.59, "PBE0-D3(BJ)": 6.46, "r²SCAN-D4": 6.36, "B2GP-PLYP-D3(BJ)": 6.53}, "Hartree–Fock_orbitals_[binding_eV,kinetic_eV,electrons]": [[7.0, 35.6, 2, "moved to the ionisation energy"], [9.0, 49.6, 2], [9.3, 41.3, 2], [9.5, 54.9, 2], [9.9, 47.2, 2], [10.8, 40.6, 4], [12.8, 28.7, 2], [13.1, 32.2, 2], [13.2, 36.6, 4], [14.2, 37.9, 2], [14.4, 29.0, 2], [14.7, 36.6, 2], [15.1, 27.5, 8], [15.3, 31.4, 2], [15.9, 25.5, 6], [16.2, 30.3, 4], [16.9, 24.1, 2], [17.5, 32.4, 2], [19.3, 34.7, 4], [20.9, 33.5, 2], [23.3, 40.0, 4], [26.4, 35.9, 6], [26.8, 37.0, 2], [28.7, 37.8, 4], [32.6, 37.8, 2], [65.5, 59.9, 6], [112.9, 45.7, 2], [305.6, 435.9, 24]], "BEB_cross_section_Å²": {"8 eV": 0.469, "10 eV": 1.38, "12 eV": 3.09, "15 eV": 6.18, "20 eV": 13.6, "30 eV": 24.6, "50 eV": 33.7, "70 eV": 35.5, "100 eV": 34.5, "200 eV": 27.4, "500 eV": 16.0, "1000 eV": 9.72}, "its_peak": {"eV": 74, "Å²": 35.5}, "BEB_rate_coefficient_for_Maxwellian_electrons_m³_per_s": {"kT = 2 eV": {"value": 1.9e-15, "with_the_methods'_highest_and_lowest_ionisation_energies": [1.9e-15, 2.1e-15]}, "kT = 3 eV": {"value": 1.1e-14, "with_the_methods'_highest_and_lowest_ionisation_energies": [1.1e-14, 1.1e-14]}, "kT = 5 eV": {"value": 5.5e-14, "with_the_methods'_highest_and_lowest_ionisation_energies": [5.5e-14, 5.7e-14]}, "kT = 10 eV": {"value": 2.6e-13, "with_the_methods'_highest_and_lowest_ionisation_energies": [2.6e-13, 2.6e-13]}}, "on_G₀W₀'s_levels": {"G₀W₀_levels_[binding_eV,kinetic_eV,electrons,make-up]": [[6.6, 39.1, 2, "68% C 2p, 22% Ir 5d"], [7.2, 52.9, 2, "78% Ir 5d"], [7.6, 52.5, 2, "76% Ir 5d"], [7.8, 48.5, 2, "69% Ir 5d"], [9.1, 38.0, 2, "71% C 2p"], [9.9, 41.3, 4, "59% C 2p, 31% Ir 5d"], [11.8, 29.0, 2, "53% C 2p, 44% H 1s"], [11.9, 38.4, 4, "78% C 2p"], [12.1, 30.7, 2, "70% C 2p, 24% H 1s"], [12.9, 38.3, 2, "80% C 2p"], [13.3, 37.7, 2, "79% C 2p"], [13.4, 29.8, 2, "60% C 2p, 38% H 1s"], [13.9, 30.4, 4, "62% C 2p, 30% H 1s"], [14.1, 27.5, 6, "61% C 2p, 35% H 1s"], [14.7, 26.6, 6, "65% C 2p, 27% H 1s"], [14.8, 30.9, 4, "66% C 2p, 24% H 1s"], [15.3, 25.7, 2, "76% C 2p"], [15.7, 31.7, 2, "68% C 2p"], [17.1, 34.6, 4, "69% C 2p"], [18.3, 34.5, 2, "37% C 2s, 35% H 1s"], [20.3, 41.0, 4, "40% C 2s, 32% C 2p"], [23.0, 37.1, 8, "52% C 2s, 26% H 1s"], [24.5, 38.5, 4, "60% C 2s, 23% C 2p"], [27.3, 38.4, 2, "67% C 2s, 23% C 2p"], [58.2, 60.6, 4, "99% Ir 5p", "DFT's"], [59.2, 60.0, 2, "97% Ir 5p", "DFT's"], [101.7, 46.7, 2, "96% Ir 5s", "DFT's"], [279.7, 435.5, 24, "99% C 1s", "DFT's"]], "BEB_cross_section_Å²": {"8 eV": 0.68, "10 eV": 2.59, "12 eV": 4.93, "15 eV": 9.53, "20 eV": 18.7, "30 eV": 31.3, "50 eV": 40.7, "70 eV": 42.2, "100 eV": 40.5, "200 eV": 31.6, "500 eV": 18.3, "1000 eV": 11.1}, "its_peak": {"eV": 69, "Å²": 42.2}, "BEB_rate_coefficient_for_Maxwellian_electrons_m³_per_s": {"kT = 2 eV": 3e-15, "kT = 3 eV": 1.6e-14, "kT = 5 eV": 7.8e-14, "kT = 10 eV": 3.4e-13}, "agreement": "Its first level, at 6.62 eV, is within 1% of ωB97M-V's vertical ionisation energy without its spin–orbit shift. Its peak is 19% above that on Hartree–Fock's levels, and its rate at kT = 3 eV is 53% above theirs."}, "in_ωB97M-V": {"dipole_moment_D": 2.75, "mean_polarisability_Å³": 26.2}, "atoms_in_ωB97X-D3(BJ)_Å": "Ir 0.000 0.000 0.000; C 0.446 -1.329 3.038; C 0.383 -0.089 2.196; C 1.543 0.510 1.528; C 2.934 -0.044 1.605; C 1.134 1.686 0.864; C 1.987 2.677 0.131; C -0.322 1.759 1.017; C -1.186 2.877 0.518; C -0.752 0.713 1.950; C -2.135 0.550 2.503; H 1.082 -2.094 2.569; H 0.868 -1.107 4.033; H -0.553 -1.765 3.180; H 3.570 0.361 0.806; H 3.402 0.202 2.574; H 2.931 -1.140 1.507; H 2.245 3.532 0.780; H 2.923 2.216 -0.214; H 1.465 3.069 -0.754; H -1.198 3.710 1.242; H -0.814 3.262 -0.442; H -2.220 2.537 0.369; H -2.285 1.194 3.387; H -2.894 0.819 1.755; H -2.322 -0.490 2.804; C -1.379 -0.671 -1.386; C -0.221 -0.071 -2.054; H -2.358 -0.177 -1.405; H -1.468 -1.767 -1.429; H -0.310 0.884 -2.586; H 0.480 -0.758 -2.552", "run_times": ["ωB97X-D3(BJ) relaxations of a neutral species, with its vibrations, and its single points in four functionals and with spin–orbit coupling, and its ions at that structure, its Hartree–Fock orbitals and its dipole in small fields, in PySCF (32 atoms): 3,844 s on 16 vCPUs (AMD EPYC).", "ωB97X-D3(BJ) single points of a neutral and its cation, with the neutral's Hartree–Fock orbitals and G0W0 levels, in PySCF (32 atoms): 887 s on 32 vCPUs (AMD EPYC)."]}